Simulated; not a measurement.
{"subject": "MgZnO₂ with Al on 3.12% of the Zn sites (6.6×10²⁰ cm⁻³)", "series": ["Dopants on 3.12% of the Zn sites of MgZnO₂ (6.6×10²⁰ cm⁻³)", "Al on Zn in MgZnO₂"], "host": {"name": "MgZnO₂", "space_group": "Pmc2_1", "conventional_vectors_ang": {"a": [-3.265, 0.0, 0.0], "b": [0.0, 5.614, 0.0], "c": [0.0, 0.0, -5.153]}, "about": "Its lattice was relaxed beforehand in our DFT code, with r²SCAN. It's an ordered model of an alloy whose real crystals are usually disordered.", "conduction_edge_at": "Γ", "valence_edge_at": "Γ"}, "cell": {"about": "One neutral dopant in a periodic cell with the undoped lattice, so the dopants form an ordered array, all of them substitutional, with no pairs, clusters or compensating defects. It doesn't show whether so much can be dissolved, or how much of it would be active in a real sample. In particular, one neutral dopant can't form a negative DX centre by taking another's electron.", "formula": "Mg32Zn31O64Al", "nearest_dopants_apart_ang": 12.2, "vectors_ang": [[6.529, 0.0, 10.305], [6.529, 0.0, -10.305], [6.529, 11.228, 0.0]]}, "structure": {"method": "r²SCAN in VASP 6.6.1 (our patched build), on a k-mesh of 3×3×3, through Γ, with our own optimiser. PBEsol first relaxed 6 starts with no symmetry in a cell of 64 atoms: the dopant on its site, with its neighbours moved out or in, with a bond broken in either of two ways, and shaken. r²SCAN then relaxed the lowest few there, each with the symmetry that it nearly had, and the best once more with no symmetry and a bond stretched. The lowest, and up to three others that might be lower at this concentration, were then relaxed in this cell. A form with less symmetry is taken only if it's lower by about 0.03 eV. In r²SCAN, a dopant whose valence differs from the replaced atom's began with a moment, and unless one is given lost it, or was lower without it. A hybrid's own relaxation, which wasn't run, might trap a carrier that this leaves free.", "site": "Zn site, beside 4 O", "point_group": "m", "keeps_the_site's_symmetry": true, "dopant's_move_ang": 0.0, "bonds_ang": ["O 1.790", "O 1.795", "O 1.795", "O 1.797"], "the_replaced_atom's_bonds_ang": ["O 1.972", "O 1.983", "O 1.983", "O 1.991"], "atoms_near_the_dopant_ang": ["Al 0.000 0.000 0.000", "O 0.000 1.710 0.527", "O -1.469 -0.866 0.559", "O 1.469 -0.866 0.559", "O 0.000 -0.016 -1.797", "O 0.000 -0.008 3.157", "Mg -1.631 -0.916 -2.569", "Mg 1.631 -0.916 -2.569", "Mg -1.628 -0.908 2.587", "Mg 1.628 -0.908 2.587", "Zn 0.000 1.899 -2.567", "Zn 0.000 1.872 2.616", "Mg -1.634 2.785 0.010", "Mg 1.634 2.785 0.010", "Mg -1.622 -2.823 0.007", "Mg 1.622 -2.823 0.007", "Zn 3.279 0.018 -0.010", "Zn -3.279 0.018 -0.010", "O -1.628 -2.772 -1.956", "O 1.628 -2.772 -1.956", "O 0.000 -3.723 0.595", "O 1.629 2.818 -1.956", "O -1.629 2.818 -1.956", "O 3.258 1.880 0.593", "O -3.258 1.880 0.593", "O 3.252 -0.009 -1.984", "O -3.253 -0.009 -1.984"]}, "lattice_strain": {"method": "r²SCAN in VASP 6.6.1 (our patched build): the doped cell's stress, less the undoped cell's and corrected for the plane waves' cutoff and the forces left on its atoms, over the host's stiffness. This is the strain that would free the cell, to first order, averaged over the dopant's orientations. It includes the free carriers' own effect. The bands below are at the undoped lattice, and the gap's further change is the undoped host's under this strain, in r²SCAN.", "known_error": "Against measured lattices, for 17 dopants in Si, Ge, diamond, GaAs, GaSb and two oxides, the median error in the strain over the dopants' density was 0.25 Å³, or 9%, with every sign right, which passed our check. In those oxides, Nb's in SrTiO₃ was 1% too large, and Sn's in In₂O₃ 37% too small. It has no layered host.", "mean_linear_strain_percent": 0.013, "by_axis_percent": {"along a": 0.003, "along b": 0.002, "along c": 0.034}, "linear_strain_over_the_dopants'_density_ang3": 0.2, "gap's_further_change_eV": -0.002}, "bands": {"method": "Each method is a self-consistent run in VASP 6.6.1 (our patched build) on the structure above, with a Gaussian smearing of 0.08 eV and no spin–orbit coupling. Our own script unfolds its orbitals by projecting them on the host's Bloch states. A doped cell's band edge is where most of the weight of the host's edge state has gone, so the dopant's own states may lie in the gap beyond it. Where the dopant splits degenerate states, an edge or valley is the mean of those that fold onto one k-point of the cell. Changes are from the same cell with no dopant, and an edge's own shift is against the mean potential at the cores of the host's atoms beyond the dopant's neighbours. A share on an atom is that of the weight within all the atoms' spheres. Carriers count as free where over half of their orbital (or 35%, if that gives a whole number of them) lies on the host's few states nearest the edge, or nearly all on its nearest dozen, and the edge itself holds some. Two filled orbitals that share one such state evenly count as one. The plane waves reach 430 eV, with the PAW files Al_GW, Mg_GW, O_GW and Zn_GW. The undoped host's Fermi surface for that many carriers comes from fine k-meshes of its primitive cell, in the same method, at 0 K, and gives the rigid bands' values. The unfolded band's shift and slope at one pair of k-points then give the values with the dopant, and those with the same carriers in a uniform background in its place. Those points lie away from the array's Bragg planes, on HSE06's surface for the nearest of 0.5, 1, 2 or 3 carriers in the cell. An ordered array also slows an orbital just by mixing in the host's states that it folds nearby, as a random alloy wouldn't. So the slope is divided by that which the same mixture of up to 14 of the nearest would have in the rigid bands. The Fermi level and the edges keep the array's repulsion between those states, except among nearly level ones, whose mean is taken. The optical mass is ne²/ε₀ωp², with ωp unscreened, so a measured plasma edge lies lower by about √ε∞. It has no enhancement by phonons. None of these functionals has the carriers' dynamical screening, which narrows a real doped crystal's gap, and only the hybrid has part of their exchange. The absorption edge is the lowest vertical transition that the carriers don't block, whether or not it's allowed, with no excitons or band tails. The band that holds no carriers is taken to shift as its edge does. The array folds host states near the conduction edge onto each other, and the dopant's self-consistent potential mixes them. The scattering potential is the root-mean-square matrix element between those that first become nearly level, about 0.78 eV from the edge and 0.56 Å⁻¹ apart, times the cell's volume. Where a second band is nearly level at the same wavevector, the mean includes the element with it too, which may be zero by symmetry. In the Born approximation the rate of scattering between them goes as its square. It isn't a mobility, and says nothing of scattering between other states. It's left out where the dopant mixes them strongly with further levels.", "known_error": "The masses missed our check against measured plasma energies: for 10 pairs of host and dopant, HSE06's median error was 32%, and the meta-GGAs' 19 to 34%. In HSE06, Mo in In₂O₃ got no mass, and counts as a miss. P in Ge was within 1%, Sn in In₂O₃ about 10% too light, C in GaAs 45% too heavy, and Nb in SrTiO₃ 65% too light. Two labs' masses for Al in ZnO themselves differ by a factor of 1.8. The rise of the absorption edge, or of the Fermi level over the valence edge, missed our check: for 10 donors in oxides and GaN, HSE06's was always above the measured one, by a median of 0.24 eV, or 82%, and the meta-GGAs' by 0.23 to 0.29 eV. It had the right order in 39 of the 41 pairs of one lab's samples that differ by over 0.05 eV. The gap's narrowing by carriers missed our check: for Si in β-Ga₂O₃ and Zn in GaAs, HSE06 gave only about 12% of that inferred from measurements, and the meta-GGAs about 5%. In our tests on F in ZnO and Al in Si, a cutoff of 620 eV with finer grids moved the meta-GGAs' change of gap, Fermi level and mass by at most 1%. For Al in 54 atoms of Si, a finer k-mesh moved HSE06's by 3%, 1% and under 1%. The array's shape matters. For 147 dopants in two shapes of cell, scaled to one concentration, r²SCAN's change of gap differed by a median of 0.012 eV (28% of it), and for one in ten by over 0.04 eV, or more than its own size. Between two shapes of cell, for 120 donors and acceptors in r²SCAN, the dopant's effect on the Fermi level differed by a median of 0.006 eV (2% of its depth), and for one in ten by over 0.04 eV (9%). Its effect on the mass differed by under 4% of the mass for nine in ten.", "r²SCAN, a meta-GGA": {"k_mesh": "3×3×3, through Γ", "spin": "It was run without spin.", "outcome": "Each dopant gives 1 free electron to the host's conduction band, or 6.6×10²⁰ cm⁻³.", "undoped_gap_eV": 2.659, "gap_change_eV": -0.027, "conduction_edge": {"shift_eV": -0.032, "weight_kept_percent": 100, "on_the_dopant_percent": 0.6}, "valence_edge": {"shift_eV": -0.005, "weight_kept_percent": 92, "on_the_dopant_percent": 0.0, "split_between": [{"shift_eV": -0.068, "weight_percent": 29}, {"shift_eV": 0.036, "weight_percent": 60}]}, "free_electrons": {"with_the_dopant": {"fermi_level_above_the_conduction_edge_eV": 0.75, "fermi_level_above_the_valence_edge_eV": 3.381, "absorption_edge's_rise_eV": 0.728, "optical_mass_in_electron_masses": 0.439, "unscreened_plasma_energy_eV": 1.44}, "undoped_in_a_uniform_background": {"gap_change_eV": -0.014, "fermi_level_above_the_conduction_edge_eV": 0.754, "absorption_edge's_rise_eV": 0.745, "optical_mass_in_electron_masses": 0.438, "unscreened_plasma_energy_eV": 1.44}, "undoped_with_rigid_bands": {"fermi_level_above_the_conduction_edge_eV": 0.752, "absorption_edge's_rise_eV": 0.757, "optical_mass_in_electron_masses": 0.438, "optical_mass_by_axis": {"along a": 0.429, "along b": 0.448, "along c": 0.439}, "unscreened_plasma_energy_eV": 1.44, "states_at_the_fermi_level_per_eV_cm3": 1.6e+21}, "rigid_bands'_change_with_spin_orbit_coupling": {"fermi_level's_depth_eV": 0.0, "optical_mass_percent": 0}}, "band_at_the_fermi_surface": {"slope_over_the_undoped_band's": 1.0, "with_only_the_seven_nearest_put_down_to_the_array": 1.0, "with_the_array's_own_slowing": 1.0, "weight_kept_percent": 99, "on_the_dopant_percent": 0.5, "on_the_replaced_atom_when_undoped_percent": 1.0}, "scattering_potential_for_electrons_eV_ang3": 39.0}, "TASK, a meta-GGA made for band gaps": {"k_mesh": "3×3×3, through Γ", "spin": "It was run without spin.", "outcome": "Each dopant gives 1 free electron to the host's conduction band, or 6.6×10²⁰ cm⁻³.", "undoped_gap_eV": 3.782, "gap_change_eV": -0.057, "conduction_edge": {"shift_eV": -0.058, "weight_kept_percent": 100, "on_the_dopant_percent": 0.5}, "valence_edge": {"shift_eV": -0.001, "weight_kept_percent": 92, "on_the_dopant_percent": 0.0, "split_between": [{"shift_eV": -0.064, "weight_percent": 30}, {"shift_eV": 0.043, "weight_percent": 58}]}, "free_electrons": {"with_the_dopant": {"fermi_level_above_the_conduction_edge_eV": 0.687, "fermi_level_above_the_valence_edge_eV": 4.411, "absorption_edge's_rise_eV": 0.634, "optical_mass_in_electron_masses": 0.458, "unscreened_plasma_energy_eV": 1.41}, "undoped_in_a_uniform_background": {"gap_change_eV": -0.048, "fermi_level_above_the_conduction_edge_eV": 0.691, "absorption_edge's_rise_eV": 0.648, "optical_mass_in_electron_masses": 0.456, "unscreened_plasma_energy_eV": 1.41}, "undoped_with_rigid_bands": {"fermi_level_above_the_conduction_edge_eV": 0.687, "absorption_edge's_rise_eV": 0.691, "optical_mass_in_electron_masses": 0.458, "optical_mass_by_axis": {"along a": 0.446, "along b": 0.473, "along c": 0.458}, "unscreened_plasma_energy_eV": 1.41, "states_at_the_fermi_level_per_eV_cm3": 1.6e+21}}, "band_at_the_fermi_surface": {"slope_over_the_undoped_band's": 1.0, "with_only_the_seven_nearest_put_down_to_the_array": 1.0, "with_the_array's_own_slowing": 1.0, "weight_kept_percent": 99, "on_the_dopant_percent": 0.4, "on_the_replaced_atom_when_undoped_percent": 1.1}, "scattering_potential_for_electrons_eV_ang3": 43.0}, "LAK, a meta-GGA made for gaps and bonding": {"k_mesh": "3×3×3, through Γ", "spin": "It was run without spin.", "outcome": "Each dopant gives 1 free electron to the host's conduction band, or 6.6×10²⁰ cm⁻³.", "undoped_gap_eV": 2.854, "gap_change_eV": -0.021, "conduction_edge": {"shift_eV": -0.026, "weight_kept_percent": 100, "on_the_dopant_percent": 0.7}, "valence_edge": {"shift_eV": -0.004, "weight_kept_percent": 92, "on_the_dopant_percent": 0.0, "split_between": [{"shift_eV": -0.065, "weight_percent": 30}, {"shift_eV": 0.038, "weight_percent": 58}]}, "free_electrons": {"with_the_dopant": {"fermi_level_above_the_conduction_edge_eV": 0.737, "fermi_level_above_the_valence_edge_eV": 3.57, "absorption_edge's_rise_eV": 0.719, "optical_mass_in_electron_masses": 0.442, "unscreened_plasma_energy_eV": 1.44}, "undoped_in_a_uniform_background": {"gap_change_eV": -0.004, "fermi_level_above_the_conduction_edge_eV": 0.741, "absorption_edge's_rise_eV": 0.74, "optical_mass_in_electron_masses": 0.44, "unscreened_plasma_energy_eV": 1.44}, "undoped_with_rigid_bands": {"fermi_level_above_the_conduction_edge_eV": 0.74, "absorption_edge's_rise_eV": 0.744, "optical_mass_in_electron_masses": 0.44, "optical_mass_by_axis": {"along a": 0.431, "along b": 0.449, "along c": 0.441}, "unscreened_plasma_energy_eV": 1.44, "states_at_the_fermi_level_per_eV_cm3": 1.6e+21}}, "band_at_the_fermi_surface": {"slope_over_the_undoped_band's": 1.0, "with_only_the_seven_nearest_put_down_to_the_array": 1.0, "with_the_array's_own_slowing": 1.0, "weight_kept_percent": 99, "on_the_dopant_percent": 0.5, "on_the_replaced_atom_when_undoped_percent": 1.0}, "scattering_potential_for_electrons_eV_ang3": 41.0}, "no_result": {"HSE06": "It wasn't run in this cell."}, "agreement": "The methods agree on the number of free carriers. At the undoped lattice the gap narrows in r²SCAN, TASK and LAK. Against the rigid bands', the optical mass changes by no more than 8% in r²SCAN, TASK and LAK."}, "run_times": ["PBEsol relaxation of a doped cell in VASP, 6 runs (64 atoms): 386 to 624 s each on 8 vCPUs (Intel Xeon).", "r²SCAN relaxation of a doped cell in VASP, 3 runs (64 to 128 atoms): 1,592 to 3,457 s each on 32 vCPUs (AMD EPYC, Intel Xeon).", "r²SCAN bands of the doped cell in VASP (128 atoms): 1,560 s on 32 vCPUs (AMD EPYC).", "r²SCAN bands of the undoped cell in VASP (128 atoms): 1,549 s on 32 vCPUs (Intel Xeon).", "r²SCAN bands of the undoped cell with carriers in a uniform background in VASP (128 atoms): 1,183 s on 32 vCPUs (AMD EPYC).", "TASK bands of the doped cell in VASP (128 atoms): 3,100 s on 32 vCPUs (AMD EPYC).", "TASK bands of the undoped cell in VASP (128 atoms): 2,037 s on 32 vCPUs (AMD EPYC).", "TASK bands of the undoped cell with carriers in a uniform background in VASP (128 atoms): 1,619 s on 32 vCPUs (AMD EPYC).", "LAK bands of the doped cell in VASP (128 atoms): 1,647 s on 32 vCPUs (Intel Xeon).", "LAK bands of the undoped cell in VASP (128 atoms): 1,264 s on 32 vCPUs (AMD EPYC).", "LAK bands of the undoped cell with carriers in a uniform background in VASP (128 atoms): 1,695 s on 32 vCPUs (Intel Xeon).", "r²SCAN stress of the doped cell in VASP (128 atoms): 3,449 s on 32 vCPUs (AMD EPYC).", "r²SCAN stress of the undoped cell in VASP (128 atoms): 3,729 s on 32 vCPUs (AMD EPYC)."]}